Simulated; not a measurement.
{"formula": "Pd2HfSn", "space_group": "Fm-3m", "property": "phonon-limited electrical resistivity", "method": {"name": "An attempt at harmonic phonons and their coupling to the electrons by linear response in r²SCAN, without spin–orbit coupling", "program": "dft", "known_error": "In our tests, several metals that have been made had an imaginary phonon in PBEsol, and of the 48 that didn't, three had one in r²SCAN."}, "structure": {"cell": {"a": 6.56}, "sites": [["Pd", "8c", 0.25, 0.25, 0.25], ["Hf", "4a", 0, 0, 0], ["Sn", "4b", 0.5, 0.5, 0.5]], "relaxed_in": "r²SCAN", "starting_structure": "a calculated one from the Materials Cloud three-dimensional crystals database, as copied in the data set Massive Atomic Diversity"}, "values": {"resistivity_300K_microohm_cm": null}, "ground_state": {"method": "r²SCAN", "program": "dft", "energy_above_hull_meV_per_atom": 59, "magnetic_order": "none"}, "notes_on_the_results": {"notes": ["No value is given. In r²SCAN it has an imaginary harmonic phonon, of 3.4i meV at q = (0.67, 0.67, 0) in the reciprocal axes of the cell that is given. The crystal may distort, or be held by its atoms' own motion, or the functional may be wrong. A mode this small can also come from too few k-points. In that phonon, Pd has 74% of the atoms' mean square displacement and Sn 19%. Of the mean square motion between Pd and its nearest neighbours (Sn and Hf), 6% is along the bonds and the rest across them."]}, "run_times": {"this_property": ["r²SCAN single point (4 atoms, 5×5×5 k-mesh): 5 s on 4 vCPUs (AMD EPYC).", "r²SCAN relaxation, 2 runs (4 atoms, 2 steps): 7 s (8×8×8 k-mesh) and 15 s (14×14×14 k-mesh) on 4 vCPUs (AMD EPYC).", "r²SCAN DFPT electron–phonon coupling with its ground state, Boltzmann resistivity and Eliashberg equations, stopped early after an imaginary phonon (4 atoms, 9×9×9 k-mesh, 3×3×3 q-mesh): 65 s on 16 vCPUs (AMD EPYC).", "Together these used 19 vCPU-minutes."]}}